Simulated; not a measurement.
{"formula": "Ag3SnTe4", "space_group": "Pmn2_1", "property": "relaxed structure and formation energy", "method": {"name": "r²SCAN+rVV10", "program": "dft"}, "notes": ["A learned potential took the relaxation's first steps, and DFT finished it. No distortion of lower symmetry was looked for, except any that an order of spins or orbitals brings, so the crystal may be unstable against one.", "The values with spin–orbit coupling rest on a further run, with no atom moved. All the others leave it out.", "The hull is built from a list of measured and predicted phases of these elements, in the same method. Most of those were relaxed by a learned potential and then loosely by DFT, which in a few left the potential's cell as it was.", "In our tests the cohesive energies of 22 transition metals missed by 0.4 eV per atom on average, and a compound carries its elements' errors in proportion.", "The states at the Fermi level are averaged over about 0.1 eV.", "A label such as Ag1 counts that element's sites, in the structure's order.", "The formation energy is relative to fcc Ag, grey Sn and trigonal Te."], "caution": "Some of these results are doubtful; see the notes after them.", "structure": {"cell": {"a": 8.823, "b": 7.759, "c": 7.495}, "sites": [["Ag", "2a", 0, 0.1604, 0], ["Ag", "4b", 0.2483, 0.3297, 0.4923], ["Sn", "2a", 0, 0.8343, 0.499], ["Te", "2a", 0, 0.1678, 0.634], ["Te", "2a", 0, 0.8303, 0.1272], ["Te", "4b", 0.2473, 0.3397, 0.1275]], "relaxed_in": "r²SCAN+rVV10", "before_relaxation": {"source": "a calculated one from the Alexandria database", "space_group": "Pmn2_1", "cell": {"a": 8.991, "b": 7.875, "c": 7.581}, "sites": [["Ag", "2a", 0, 0.1609, 0], ["Ag", "4b", 0.2484, 0.3304, 0.4939], ["Sn", "2a", 0, 0.8338, 0.4986], ["Te", "2a", 0, 0.1682, 0.6325], ["Te", "2a", 0, 0.8299, 0.1247], ["Te", "4b", 0.2472, 0.3388, 0.1272]]}}, "values": {"formation_energy_eV_per_atom": -0.083, "energy_above_hull_meV_per_atom": 51, "cohesive_energy_eV_per_atom": 2.96, "band_gap_eV": 0.0, "states_at_fermi_level_per_eV_per_atom": 0.47, "unenhanced_sommerfeld_coefficient_mJ_per_K2_per_mol_of_atoms": 1.1, "density_g_per_cm3": 6.17, "volume_Å3_per_atom": 32.07, "magnetic_order": "none", "formation_energy_with_spin_orbit_eV_per_atom": -0.083, "band_gap_with_spin_orbit_eV": 0.0, "states_at_fermi_level_with_spin_orbit_per_eV_per_atom": 0.44, "dimensions_of_bonding": 3, "is_polar": true, "nearest_neighbours_Å": {"Ag–Te": 2.73, "Sn–Te": 2.78}, "neighbours": {"Ag1": "4 Te (1 at 2.73, 1 at 2.74 and 2 at 2.76 Å) [AgTe₄ tetrahedron, angles 105 to 112°]", "Ag2": "4 Te (3 at 2.74 and 1 at 2.76 Å) [AgTe₄ tetrahedron, angles 106 to 113°]", "Sn": "4 Te (3 at 2.78 and 1 at 2.79 Å) [SnTe₄ tetrahedron]", "Te1": "3 Ag at 2.74 Å and 1 Sn at 2.78 Å", "Te2": "3 Ag (1 at 2.73 and 2 at 2.74 Å) and 1 Sn at 2.79 Å", "Te3": "3 Ag (1 at 2.74 and 2 at 2.76 Å) and 1 Sn at 2.78 Å"}, "lowest_mixture_of_other_formulas": [{"formula": "AgSnTe2", "space_group": "R-3m", "share_of_atoms": 0.5, "formation_energy_eV_per_atom": -0.208, "structure_is_by_analogy": true}, {"formula": "Ag2Te", "space_group": "P2_1/c", "share_of_atoms": 0.375, "formation_energy_eV_per_atom": -0.081, "structure_is_from": "the Materials Project"}, {"formula": "Te", "share_of_atoms": 0.125}], "energy_above_that_mixture_meV_per_atom": 51}, "notes_on_the_results": {"notes": ["Through its 4 Te, each Ag shares corners with 8 Ag (Ag–Te–Ag 106 to 113°) and 4 Sn. Through its 4 Te, Sn shares corners with 12 Ag.", "Another structure of this formula, one from Alexandria in space group I-42m, lies 6 meV per atom below the crystal. That structure has a formation energy of −0.089 eV per atom and 32.3 Å³ per atom, and is listed with 8 atoms in its primitive cell. On its own mesh of k-points, that structure's gap is zero in r²SCAN+rVV10.", "No lower state came from starting with parallel spins."], "on_the_method": {"known_error": "On compounds with a large volume per atom in our tests, it missed measured formation enthalpies by 0.06 eV per atom and volumes by 1.7% on average. Its competing phases and elements may have used any of our builds. Put on one zero, their energies agreed within 0.13 meV per atom in nine of ten, but about one magnetic run in fifty ended in another state."}}, "run_times": {"relaxation_and_ground_state": ["The learned potential PET-MAD, first guess at the structure, which DFT may not use (16 atoms): 9 s on 4 vCPUs (Intel Xeon).", "r²SCAN+rVV10 single point, 2 runs (16 atoms): 33 s (3×3×3 k-mesh, spin-polarised) and 35 s (72 k-points, light settings) on 4 vCPUs.", "r²SCAN+rVV10 single point, 3 runs (16 atoms): from 10 s to 49 s (both of those: 72 k-points, spin-polarised, light settings) on 16 vCPUs, summing to 98 s.", "r²SCAN+rVV10 relaxation (16 atoms, 80 k-points, 5 steps): 16 s on 16 vCPUs (AMD EPYC).", "r²SCAN+rVV10 single point with band energies (16 atoms, 96 k-points, bands at 114 k-points): 26 s on 16 vCPUs (AMD EPYC).", "r²SCAN+rVV10 single point with density of states (16 atoms, 54 k-points, 432-point k-mesh for the density of states): 23 s on 16 vCPUs (AMD EPYC).", "r²SCAN+rVV10+SOC single point with density of states (16 atoms, 54 k-points, 432-point k-mesh for the density of states): 63 s on 16 vCPUs (AMD EPYC).", "Together these used 65 vCPU-minutes."]}}